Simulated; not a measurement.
{"formula": "KCoO2", "space_group": "P4/nmm", "property": "lattice thermal conductivity", "of": {"temperature_K": 300}, "method": {"name": "the phonons' Boltzmann equation with three-phonon, four-phonon and isotope scattering but none by spins, and wave-like tunnelling between branches, on forces from r²SCAN+U", "program": "The DFT code, phono3py 4.13 and FourPhonon 1.3, with our own scripts for the force constants", "known_error": "In our test of r²SCAN near 300 K on 44 crystals that are bonded in three dimensions, it lay typically 13% above single crystals' measured values and 50% above polycrystals', and one in ten was off by a factor of 2. None of those was a metal or a magnet, or held hydrogen."}, "notes": ["The conductivity is a mean over directions, for the perfect lattice as it is at 0 K, whether or not that survives to this temperature.", "The force constants were fitted to the forces in 48 randomly displaced supercells, with Born charges found by perturbation theory with PBEsol+U, on the crystal as relaxed in that, with a U of 3.32 eV on Co.", "The strongest bonds set the cubic forces' share, which says little of a loosely held atom.", "The carriers' medians are weighted by the heat that each mode carries, and that of the free path needn't be the product of the other two. These medians follow whichever modes still carry the heat, so more scattering can raise them.", "Branches are counted from the lowest at each wavevector.", "The phonons' mesh has 1,183 wavevectors, and a listed mode's share of the heat is that of all its equivalent wavevectors together. The modes nearest Γ also stand for the longer waves that the mesh misses, so their shares, and those of the lowest frequencies, depend on the mesh.", "Tunnelling between branches is in the conductivity, and is left out of the shares of the heat and of the medians.", "An element's sites are numbered in the order in which the structure lists them.", "The heat capacity and the diffusivity too are the vibrations' alone.", "Wavevectors q are in the reciprocal axes of the conventional cell.", "The remaining notes are on the crystal's structure and ground state.", "In our tests on oxides, the gap in r²SCAN with a U missed measured ones by 0.5 eV on average, and was about as often too wide as too narrow.", "r²SCAN+U can choose the wrong magnetic order, or give one to a crystal that really has none."], "caution": "The crystal's structure or ground state is in some doubt; see the notes after the results.", "structure": {"origin_choice": 2, "cell": {"a": 3.796, "c": 7.925}, "sites": [["K", "2c", 0.25, 0.25, 0.3436], ["Co", "2c", 0.25, 0.25, 0.9087], ["O", "2a", 0.75, 0.25, 0], ["O", "2c", 0.25, 0.25, 0.6899]], "relaxed_in": "r²SCAN+U (U = 2.3 eV on Co)", "starting_structure": "a measured one from the Crystallography Open Database"}, "values": {"conductivity_W_per_m_K": 8.6, "conductivity_by_axis_W_per_m_K": {"a": 10, "b": 10, "c": 5.5}, "isotopically_pure_conductivity_W_per_m_K": 8.7, "conductivity_in_100_nm_grains_W_per_m_K": 6.3, "conductivity_by_axis_within_one_100_nm_grain_W_per_m_K": {"a": 7.8, "b": 7.8, "c": 3.5}, "frequency_below_which_heat_is_carried_in_100_nm_grains_cm-1": {"50%": 92, "90%": 371}, "percent_of_heat_by_the_lowest_three_branches_in_100_nm_grains": 59, "lattice_thermal_diffusivity_mm2_per_s": 3.6, "isochoric_heat_capacity_MJ_per_m3_K": 2.4, "heat_carriers": {"median_free_path_nm": 21, "median_speed_km_per_s": 2.9, "median_lifetime_ps": 6.6, "percent_of_heat_capacity_that_carries_half_the_heat": 2.5}, "frequency_below_which_heat_is_carried_cm-1": {"50%": 71, "90%": 339}, "percent_of_heat_by_frequency_cm-1": {"0 to 50": 33, "50 to 100": 33, "100 to 150": 12, "150 to 200": 8, "200 to 250": 1, "250 to 300": 1, "300 to 350": 3, "350 to 400": 4, "400 to 450": 3, "over 450": 3}, "percent_of_heat_by_branch": {"1": 34, "2": 21, "3": 14, "4": 3, "5": 4, "6": 3, "7 to 24": 22}, "modes_that_carry_the_most_heat": [{"branch": 1, "at": "q = (1/13, 0, 0)", "equivalent_wavevectors": 4, "frequency_cm-1": 16, "speed_km_per_s": 2.5, "lifetime_ps": 170, "percent_of_heat": 3.0}, {"branch": 3, "at": "q = (1/13, 0, 0)", "equivalent_wavevectors": 4, "frequency_cm-1": 37, "speed_km_per_s": 5.3, "lifetime_ps": 35, "percent_of_heat": 2.8}, {"branch": 1, "at": "q = (0, 0, 1/7)", "equivalent_wavevectors": 2, "frequency_cm-1": 15, "speed_km_per_s": 2.4, "lifetime_ps": 340, "percent_of_heat": 2.3}, {"branch": 2, "at": "q = (0, 0, 1/7)", "equivalent_wavevectors": 2, "frequency_cm-1": 15, "speed_km_per_s": 2.4, "lifetime_ps": 340, "percent_of_heat": 2.3}, {"branch": 3, "at": "q = (1/13, 0, 1/7)", "equivalent_wavevectors": 8, "frequency_cm-1": 45, "speed_km_per_s": 4.8, "lifetime_ps": 17, "percent_of_heat": 1.8}, {"branch": 1, "at": "q = (2/13, 1/13, 1/7)", "equivalent_wavevectors": 16, "frequency_cm-1": 36, "speed_km_per_s": 4.2, "lifetime_ps": 14, "percent_of_heat": 1.8}, {"branch": 1, "at": "q = (2/13, 1/13, 0)", "equivalent_wavevectors": 8, "frequency_cm-1": 35, "speed_km_per_s": 6.2, "lifetime_ps": 12, "percent_of_heat": 1.7}, {"branch": 3, "at": "q = (1/13, 1/13, 1/7)", "equivalent_wavevectors": 8, "frequency_cm-1": 70, "speed_km_per_s": 6.4, "lifetime_ps": 9.5, "percent_of_heat": 1.6}], "heat_capacity_weighted_anharmonic_linewidth_percent_of_frequency": 1.9, "cubic_forces_at_classical_thermal_displacements_percent_of_harmonic": 19, "four_phonon_percent_of_heat_carrying_phonons_scattering": 12, "tunnelling_percent_of_conductivity": 2}, "ground_state": {"method": "r²SCAN+U", "program": "dft", "energy_above_hull_meV_per_atom": 0, "magnetic_order": "antiferromagnetic", "kind_of_order_is_decided_in_this_method": false}, "notes_on_the_results": {"notes": ["The forces are those of the antiferromagnetic state that was calculated, at 0 K. Its spins or orbitals then have less symmetry than the crystal, so the fit averages the force constants over their domains, and misses the harmonic forces by 2.1%. Heat that the spins carry is left out, and so is their scattering of phonons. That scattering would lower the lattice's part, above all where the spins are disordered. In our test at 300 K, MnF₂, MnO and MnTe, and NiO and Fe₂O₃ with a U, came out at 0.7 to 1.4 times their measured conductivities, but Cr₂O₃ at 3.4 times.", "The conductivity would be 16% higher without four-phonon scattering, and 3% lower in the relaxation-time approximation.", "Our own correction for the longest sound waves, which phono3py's mesh samples poorly, gives 8% of the conductivity.", "The grains' walls are taken to scatter every phonon. The conductivity in grains includes 0.21 W/(m K) of tunnelling, which was calculated again with the walls' scattering added to the modes' widths. The values by axis within one grain include tunnelling.", "By the fitted force constants, the lowest optical mode at Γ is 103 cm⁻¹, moving the atoms mostly perpendicular to c, with 75% of its kinetic energy on K and 20% on O (19% on O2); and the lowest mode of the waves that double the cell, at Z, is 37 cm⁻¹, moving the atoms mostly perpendicular to c, with 53% of its kinetic energy on Co, 26% on O (15% on O1 and 11% on O2) and 21% on K. Under 40 cm⁻¹ the fit can be off by tens of cm⁻¹, and can hide a weak instability. A mode can be low because its atoms are heavy, so these shares needn't show which atom is held most loosely.", "A separate calculation of its harmonic spectrum, by frozen waves, found no imaginary mode at its own wavevectors.", "The remaining notes are on the crystal's structure and ground state.", "An atom of Co has a shortest bond of 1.73 Å, against 1.91 in the starting structure.", "The magnetic order is undecided, since the states that were compared may fill their orbitals differently."]}, "run_times": {"this_property": ["Drawing of randomly displaced supercells: 1 s on 4 vCPUs (AMD EPYC).", "r²SCAN+U single point, 52 runs (spin-polarised): from 21 s (48 atoms, 12 k-points) to 2.1 min (80 atoms, 18 k-points) on 16 vCPUs, summing to 40 min.", "PBEsol+U single point, 5 runs (16 atoms, spin-polarised): from 7 s (24 k-points, light settings) to 31 s (200 k-points) on 4 vCPUs (AMD EPYC), summing to 69 s.", "PBEsol+U search for the lowest filling of the orbitals, 2 runs (16 atoms, 18 k-points, spin-polarised, light settings): 4 to 6 s each on 4 vCPUs (AMD EPYC).", "PBEsol+U relaxation (16 atoms, 36 k-points, spin-polarised, 6 steps): 22 s on 4 vCPUs (AMD EPYC).", "PBEsol+U single point with band energies, 2 runs (16 atoms, 200 k-points, spin-polarised): 10 s (bands at 25 k-points) and 14 s (bands at 73 k-points) on 16 vCPUs (AMD EPYC).", "PBEsol+U DFPT permittivity and Born charges with their ground state (16 atoms, 96 k-points, further k-points of its own for the field's response, spin-polarised): 67 s on 16 vCPUs (AMD EPYC).", "phono3py and FourPhonon, phonon Boltzmann transport with three-phonon scattering and randomly sampled four-phonon processes, after a fit of force constants to given forces (8 atoms, 1,183 three-phonon q-points): 2.0 min on 16 vCPUs (Intel Xeon).", "Together these used 12 vCPU-hours."]}}